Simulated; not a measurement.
{"formula": "In8As7P", "space_group": "F-43m", "property": "point defect", "of": {"defect": "O on P's site"}, "method": {"name": "HSE06 supercell at one k-point, with the atoms held where r²SCAN+rVV10 left them after a search in PBEsol, and corrected for its size", "program": "VASP 6.6.1, with our DFT code for the band gap and the permittivities, and pydefect 0.10.1 for the correction", "known_error": "Twenty donors' levels were 0.13 eV from measured ones on average, but the eight deeper than 0.1 eV were 0.3 off and the worst 1.2."}, "notes": ["A shallow level's depth isn't the hybrid's own, since the model takes its mass and permittivity from the study in r²SCAN."], "caution": "Some of these results are doubtful; see the notes after them.", "structure": {"cell": {"a": 12.114}, "sites": [["In", "16e", 0.1251, 0.1251, 0.1251], ["In", "16e", 0.6228, 0.6228, 0.6228], ["As", "4a", 0, 0, 0], ["As", "24g", 0.5004, 0.25, 0.25], ["P", "4b", 0.5, 0.5, 0.5]], "relaxed_in": "r²SCAN+rVV10", "starting_structure": "an ordered model of a disordered alloy, made by putting other elements into a structure from the Materials Project or the Crystallography Open Database and relaxing it with the learned potential PET-OMat"}, "values": {"host_band_gap_eV": 0.53, "stable_charges": [1, 0], "further_charges_may_be_stable": true, "transition_levels": [{"charges": "+1/0", "above_valence_band_eV": 0.53, "below_conduction_band_eV": 0.0, "kind": "shallow donor"}]}, "ground_state": {"method": "r²SCAN+rVV10", "program": "our DFT code", "energy_above_hull_meV_per_atom": 2, "magnetic_order": "none"}, "notes_on_the_results": {"notes": ["Charges from +1 to −1 were calculated, in a supercell of 64 atoms whose images lie 12.1 Å apart. There, at one mean-value k-point, away from Γ, VASP relaxed seven defect structures with PBEsol, and then, with r²SCAN+rVV10, the best at each charge that the defect held. A relaxation stops, often at its first step in the second functional, once it is predicted to gain under 4 meV more in the first or 8 meV in the second, and that gain is counted. One that runs out of steps may have up to 50 meV left. The size correction (after Kumagai and Oba) uses a static permittivity of 14.5, from our DFT code's perturbation theory with r²SCAN. That functional gives this crystal a direct gap of only 0.26 eV, so the permittivity is a rough one, from a coarse k-mesh that avoids the points of high symmetry.", "VASP then ran HSE06 on three of the defect's structures and on the perfect cell, with the atoms held. Those are the states that were stable in r²SCAN or might become so, and the hybrid hasn't tested any other charge. The valence-band top is the perfect cell's highest level, moved by r²SCAN's step from its k-point to the true top, and the gap of 0.5 eV is HSE06's by our DFT code.", "As the Fermi level rises through the gap, the defect's charge goes from +1 to 0. (+1/0) is shallow: no deeper state of its electron was found, and a hydrogen-like model with a calculated band mass of 0.051 free-electron masses binds it by under 0.01 eV. No negative state was found to be stable in the gap (though the crossing (+1/−1) lies only 0.32 eV inside the conduction band).", "Counting from the valence-band top, the study from r²SCAN+rVV10's energies, in the same gap, has (+1/0) shallow, under 0.01 eV from the conduction-band bottom by a hydrogen-like model. Not all of that study's levels are settled.", "At a charge of +1, it has 4 In at 2.36 Å, where P had 4 In at 2.58 Å.", "A DX centre isn't ruled out, since the search has missed that deep state of charge −1 in other such donors. With so narrow a gap in r²SCAN the bands are far from parabolic, so the band mass is rough, and so is a shallow level's depth. Only the nearest neighbours are listed, so longer bonds may be left out.", "The remaining notes are on the crystal's structure and ground state.", "In r²SCAN+rVV10, a gap as narrow as this crystal's is often half the real one, or less."]}, "run_times": {"this_property": ["Our DFT code, r²SCAN single point, 2 runs (16 atoms): 9 s (3×3×3 k-mesh) and 18 s (5×5×5 k-mesh) on 4 vCPUs (AMD EPYC).", "Our DFT code, r²SCAN single point with band energies (16 atoms, 4×4×4 k-mesh, bands at 32 k-points): 14 s on 16 vCPUs (AMD EPYC).", "Our DFT code, r²SCAN single point with band energies, 3 runs (16 atoms, 4×4×4 k-mesh): from 13 s (bands at 2 k-points) to 17 s (bands at 4 k-points) on 4 vCPUs (AMD EPYC), summing to 45 s.", "Our DFT code, HSE06 single point (16 atoms, 4×4×4 k-mesh): 1.7 min on 16 vCPUs (AMD EPYC).", "Our DFT code, HSE06 single point with band energies (16 atoms, 4×4×4 k-mesh, bands at 2 k-points): 2.8 min on 16 vCPUs (AMD EPYC).", "Our DFT code, r²SCAN DFPT permittivity and Born charges with their ground state (16 atoms, 3×3×3 k-mesh): 91 s on 16 vCPUs (AMD EPYC).", "Our DFT code, r²SCAN DFPT Γ-point phonons with their ground state (16 atoms, 3×3×3 k-mesh): 12 min on 16 vCPUs (AMD EPYC).", "pydefect, finite-size charge corrections, 9 runs: 2 to 3 s each on 4 vCPUs (Intel Xeon), summing to 21 s.", "Its runs, timed or not, include those on the perfect crystal, and the semilocal search for the defect's structures."]}}